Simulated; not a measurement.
{"formula": "C10H12FeN6O2PdS4", "space_group": "P-1", "property": "surface energy and band edges", "of": {"face": "(0 1 1)", "termination": "C, with H at 0.37 Å beneath it as cut"}, "method": {"name": "r²SCAN+rVV10 on a slab, with HSE06 for the band edges that are marked so", "program": "dft", "known_error": "Magnets with a gap are untested, and on ten faces of other crystals ionisation energies were on average 0.8 eV too low in r²SCAN and 0.4 eV off in HSE06, and up to 1.7 and 1.1 too low."}, "notes": ["The slab was started in the crystal's magnetic order, and no other was tried at the face.", "Layers, chains or molecules can stay where the learned potential left them, with forces under the limit, so the outer atoms' moves are unsure.", "The moments are sizes, for each element's outermost atoms, however deep those lie. Each is within a sphere whose radius is about 0.4 of its atom's shortest bond, so a change in that bond at the face changes the value by that alone.", "The cut breaks 2.5 C–S (1.64 Å) bonds per nm², for the two new faces together.", "The slab's atoms weren't shaken in DFT, so any distortion that orders the orbitals at the face may have been missed. In our tests with a U on six faces whose ions have a choice of orbitals, shaking lowered two surface energies, by 12 and 23%.", "The slab is bare and stoichiometric. A learned potential (PET-OMat) chose its cut and starting positions, from which r²SCAN+rVV10 relaxed it, with its middle held. A reconstruction may have been missed.", "The remaining notes are on the crystal's structure and ground state.", "Without a U, the gap in r²SCAN+rVV10 of a compound with moments on an open d shell can be several times too narrow.", "r²SCAN+rVV10 can choose the wrong magnetic order, or give one to a crystal that really has none."], "caution": "Some of these results are doubtful; see the notes after them.", "values": {"surface_energy_J_per_m2": 0.22, "ionisation_energy_eV": 4.62, "electron_affinity_eV": 4.32, "ionisation_energy_hse06_eV": 5.4, "electron_affinity_hse06_eV": 4.01, "gap_at_face_eV": 0.29, "tensile_surface_stress_averaged_over_directions_N_per_m": 0.5, "outer_atoms_move_out_from_slab_middle_A": {"C": -1.0}, "moment_within_spheres_of_topmost_atoms_μB": {"Fe": 3.54}, "their_moment_within_spheres_in_the_crystal_μB": {"Fe": 3.58}}, "structure": {"cell": {"a": 7.306, "b": 7.803, "c": 8.214, "alpha": 90.89, "beta": 92.73, "gamma": 69.87}, "sites": [["Fe", "1a", 0, 0, 0], ["Pd", "1h", 0.5, 0.5, 0.5], ["C", "2i", 0.0147, 0.4263, 0.3509], ["C", "2i", 0.0167, 0.3245, 0.4888], ["C", "2i", 0.2853, 0.8932, 0.3241], ["C", "2i", 0.3004, 0.1841, 0.9176], ["C", "2i", 0.3597, 0.6885, 0.8396], ["O", "2i", 0.0967, 0.2095, 0.921], ["N", "2i", 0.0023, 0.3982, 0.6373], ["N", "2i", 0.1868, 0.9537, 0.2075], ["N", "2i", 0.2233, 0.8064, 0.884], ["H", "2i", 0.0267, 0.366, 0.2301], ["H", "2i", 0.0362, 0.2739, 0.8173], ["H", "2i", 0.0296, 0.1822, 0.4793], ["H", "2i", 0.3191, 0.314, 0.8929], ["H", "2i", 0.3664, 0.1345, 0.0369], ["H", "2i", 0.3701, 0.0851, 0.824], ["S", "2i", 0.4175, 0.8179, 0.4919], ["S", "2i", 0.4465, 0.4784, 0.2166]], "relaxed_in": "r²SCAN+rVV10", "starting_structure": "a measured one from the Crystallography Open Database", "slab": {"atoms": 144, "thickness_A": 21.9, "surface_cell": {"a": 7.31, "b": 11.42, "gamma": 74.4}}}, "ground_state": {"method": "r²SCAN+rVV10", "program": "dft", "energy_above_hull_meV_per_atom": 281, "magnetic_order": "antiferromagnetic", "kind_of_order_is_decided_in_this_method": false}, "notes_on_the_results": {"notes": ["Relaxing moves C atoms by up to 2.1 Å, so the values are of a face that has rearranged, and may no longer end as it was cut.", "Another cut of this face, which the learned potential puts about as low or lower, wasn't calculated to the end or failed a check.", "The remaining notes are on the crystal's structure and ground state.", "Its volume ends 5% smaller than in the measured structure from which it began. The calculation leaves out thermal and zero-point expansion.", "With one of its ions in another spin state, the crystal lies about as low, and the real one may be in that state."]}, "run_times": {"this_property": ["The learned potential PET-OMat, first guess at the structure, which DFT may not use (72 atoms): 42 s on 4 vCPUs (AMD EPYC).", "The learned potential PET-OMat, screening and relaxations of candidate slabs, 5 runs: from 10 s (at most 96 atoms) to 20 min (at most 200 atoms, 6 faces) on 16 vCPUs, summing to 41 min.", "r²SCAN+rVV10 single point, 16 runs (spin-polarised): from 40 s (72 atoms, 6 k-points, cell with vacuum) to 7.4 min (216 atoms, 9 k-points, cell with vacuum) on 16 vCPUs (AMD EPYC), summing to 45 min.", "r²SCAN+rVV10 relaxation in a fixed cell, 8 runs (spin-polarised, cell with vacuum): from 2.0 min (72 atoms, 8 k-points, 10 steps) to 26 min (216 atoms, 4 k-points, 35 steps) on 16 vCPUs (AMD EPYC), summing to 80 min.", "r²SCAN+rVV10 single point with band energies, 6 runs (spin-polarised): from 18 s (72 atoms, 12 k-points, bands at 1 k-point) to 12 min (216 atoms, 9 k-points, bands at 14 k-points, cell with vacuum) on 16 vCPUs (AMD EPYC), summing to 34 min.", "HSE06 single point with band energies (72 atoms, 8 k-points, bands at 2 k-points, spin-polarised): 99 s on 32 vCPUs (AMD EPYC).", "HSE06 single point, 3 runs (spin-polarised, cell with vacuum): from 6.2 min (72 atoms, 6 k-points) to 22 min (144 atoms, 4 k-points) on 16 vCPUs (AMD EPYC), summing to 45 min.", "Together these used 66 vCPU-hours.", "These runs were for 4 cuts of its faces together."]}}